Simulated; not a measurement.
{"material": "monolayer WSe₂ on Au(100)", "family": "contacts to monolayer semiconductors", "design": {"channel": "WSe2", "contact": "Au", "face": "(100)"}, "system": "monolayer WSe₂ on Au(100)", "channel": "WSe₂", "contact": "Au", "contact_structure": "fcc", "contact_face": "(100)", "method": "One unstrained sheet on a slab of the contact, relaxed in r²SCAN+rVV10 by our DFT code, with 0.1 eV of Gaussian smearing, from a structure that the learned potential PET-MAD had chosen and relaxed. The free sheet's HSE06 band edges, with spin–orbit shifts from r²SCAN in VASP, are placed by the electrostatic potential at the sheet's innermost atoms. The values are the cells' weighted mean.", "check_against_measurements": {"summary": "Against published spectra of 18 monolayers on clean conductors (such as those of Bruix et al.), hole barriers were 0.20 eV off (root mean square, and 0.64 at worst), and the change from one channel to another 0.13 eV off, while three monolayer transistors' electron barriers (Xing et al. and Liu et al.) were 0.16 to 0.63 eV under the calculated ones. The change from one contact to another is much less sure: in those spectra it was 0.23 eV off, no better than predicting no change (0.20), and in devices, mostly of thicker flakes that were calculated as one sheet, it was 0.34 eV off against 0.42, a gain that rests on one laboratory's series, with only 5 of 14 large calculated changes measured at half their size or more. One more measured contact gave no result, as its relaxation didn't settle. A later comparison, with one spectrum each of MoSSe, WSSe, PtTe₂, phosphorene, arsenene and PbI₂ (such as that of Sakano et al.), was worse: their hole barriers were 0.38 eV off (0.73 for phosphorene), and a change of channel 0.41 eV, against 0.73 for predicting none. Beyond those, only the dichalcogenides of Mo and W, PtSe₂, InSe and GaSe were compared. The other properties, the metallic compounds and most of the other contacts weren't.", "properties": {"electron barrier": {"bar": "missed, with an error of 0.23 eV in a change of contact in spectra, against 0.20 for predicting no change, though it met the bar in devices and, over all the spectra, for a change of channel", "least_change_taken_as_resolved": "0.45 eV"}, "hole barrier": {"bar": "missed, with an error of 0.23 eV in a change of contact in spectra, against 0.20 for predicting no change, though it met the bar in devices and, over all the spectra, for a change of channel", "least_change_taken_as_resolved": "0.45 eV"}}, "failed": {"a barrier's change between two contacts, against spectra": "an error in a change of 0.23 eV, against a bar of 0.40 and 0.20 for predicting no change, though it beat that against devices"}}, "limits": "This is an ideal, clean and static contact to an undoped sheet, unlike a metal that is evaporated straight onto one. The free sheet's edges are moved rigidly, which leaves out the contact's screening of the gap and the mixing of their states. Barriers read from transistors can be far lower. Only pure Fe, Co and Ni have spin, and no charge density wave is looked for, though a contact's free top layer can relax into one. The sheet can shift one thin slab's work function by up to about 0.3 eV.", "definitions": "The electron barrier is the sheet's conduction edge less the Fermi level, and the hole barrier the Fermi level less its valence edge. The spacing is between the two facing planes of atoms. The work of separation parts the two without letting either relax.", "free_sheet": {"structure": "2H", "lattice_A": [3.299, 3.299], "ionisation_energy_eV": 5.229, "electron_affinity_eV": 3.48}, "values": {"electron_barrier_eV": 0.893, "hole_barrier_eV": 0.857, "work_function_of_slab_underside_eV": 5.202, "vacuum_level_change_on_adding_sheet_eV": -0.813, "rigid_work_of_separation_J_per_m2": 0.718, "spacing_between_outer_planes_A": 2.798}, "cells": [{"contact_thickness": "5 planes", "contact_strains": [-0.0044, -0.0146], "area_A2": 65.97, "weight": 0.5, "values": {"electron_barrier_eV": 0.897, "hole_barrier_eV": 0.852, "work_function_of_slab_underside_eV": 5.196, "vacuum_level_change_on_adding_sheet_eV": -0.8, "rigid_work_of_separation_J_per_m2": 0.729, "spacing_between_outer_planes_A": 2.791}, "largest_force_eV_per_A": 0.026, "structure_from_learned_potential": {"cell_A": [[0.0, 5.714, 0.0], [-11.546, -2.857, 0.0], [0.0, 0.0, 28.533]], "symbols": ["W", "Se", "Se", "W", "Se", "Se", "W", "Se", "Se", "W", "Se", "Se", "W", "Se", "Se", "W", "Se", "Se", "W", "Se", "Se", "Au", "Au", "Au", "Au", "Au", "Au", "Au", "Au", "Au", "Au", "Au", "Au", "Au", "Au", "Au", "Au", "Au", "Au", "Au", "Au", "Au", "Au", "Au", "Au", "Au", "Au", "Au", "Au", "Au", "Au", "Au", "Au", "Au", "Au", "Au", "Au", "Au", "Au", "Au", "Au"], "positions_A": [[-21.224, 3.909, 19.855], [-21.218, 5.812, 21.531], [-21.211, 5.808, 18.2], [-17.926, 3.909, 19.857], [-17.919, 5.813, 21.532], [-17.911, 5.809, 18.199], [-19.569, 6.765, 19.857], [-19.574, 8.67, 21.532], [-19.583, 8.665, 18.199], [-14.626, 3.908, 19.857], [-14.622, 5.814, 21.533], [-14.618, 5.81, 18.199], [-16.271, 6.766, 19.855], [-16.275, 8.669, 21.53], [-16.281, 8.664, 18.2], [-11.323, 3.908, 19.857], [-11.326, 5.814, 21.532], [-11.33, 5.81, 18.199], [-12.974, 6.766, 19.854], [-12.974, 8.669, 21.529], [-12.973, 8.665, 18.2], [-0.025, -0.002, 15.411], [-2.871, -0.002, 15.409], [-5.724, -0.008, 15.442], [-8.606, -0.008, 15.47], [0.024, 2.855, 15.499], [-2.903, 2.855, 15.5], [-5.824, 2.849, 15.472], [-8.713, 2.849, 15.445], [-10.102, 1.428, 13.37], [-1.443, 4.285, 13.37], [-4.33, 4.285, 13.37], [-7.216, -1.428, 13.37], [-10.102, -1.428, 13.37], [-1.443, 1.428, 13.37], [-4.33, 1.428, 13.37], [-7.216, 1.428, 13.37], [-8.659, 0.0, 11.243], [-11.546, 0.0, 11.243], [-2.886, 2.857, 11.243], [-5.773, 2.857, 11.243], [-8.659, 2.857, 11.243], [-11.546, 2.857, 11.243], [-2.886, 0.0, 11.243], [-5.773, 0.0, 11.243], [-7.216, -1.428, 9.106], [-10.102, -1.428, 9.106], [-1.443, 1.428, 9.106], [-4.33, 1.428, 9.106], [-7.216, 1.428, 9.106], [-10.102, 1.428, 9.106], [-1.443, 4.285, 9.106], [-4.33, 4.285, 9.106], [-5.773, 2.857, 7.0], [-8.659, 2.857, 7.0], [0.0, 0.0, 7.0], [-2.886, 0.0, 7.0], [-5.773, 0.0, 7.0], [-8.659, 0.0, 7.0], [0.0, 2.857, 7.0], [-2.886, 2.857, 7.0]]}, "structure_after_dft": {"cell_A": [[0.0, 5.714, 0.0], [-11.546, -2.857, 0.0], [0.0, 0.0, 28.533]], "symbols": ["W", "Se", "Se", "W", "Se", "Se", "W", "Se", "Se", "W", "Se", "Se", "W", "Se", "Se", "W", "Se", "Se", "W", "Se", "Se", "Au", "Au", "Au", "Au", "Au", "Au", "Au", "Au", "Au", "Au", "Au", "Au", "Au", "Au", "Au", "Au", "Au", "Au", "Au", "Au", "Au", "Au", "Au", "Au", "Au", "Au", "Au", "Au", "Au", "Au", "Au", "Au", "Au", "Au", "Au", "Au", "Au", "Au", "Au", "Au"], "positions_A": [[-21.221, 3.932, 19.851], [-21.218, 5.834, 21.519], [-21.211, 5.832, 18.181], [-17.923, 3.928, 19.852], [-17.918, 5.834, 21.517], [-17.911, 5.832, 18.183], [-19.568, 6.785, 19.852], [-19.573, 8.691, 21.517], [-19.581, 8.689, 18.183], [-14.623, 3.925, 19.853], [-14.621, 5.833, 21.515], [-14.618, 5.832, 18.185], [-16.271, 6.789, 19.85], [-16.274, 8.691, 21.519], [-16.28, 8.689, 18.18], [-11.322, 3.925, 19.853], [-11.325, 5.833, 21.515], [-11.328, 5.832, 18.185], [-12.973, 6.79, 19.85], [-12.973, 8.692, 21.52], [-12.972, 8.689, 18.179], [-0.015, -0.01, 15.368], [-2.873, -0.01, 15.367], [-5.737, -0.01, 15.385], [-8.621, -0.009, 15.398], [0.018, 2.851, 15.413], [-2.902, 2.852, 15.415], [-5.81, 2.849, 15.399], [-8.696, 2.847, 15.386], [-10.102, 1.428, 13.324], [-1.443, 4.285, 13.324], [-4.33, 4.285, 13.324], [-7.216, -1.428, 13.324], [-10.102, -1.428, 13.324], [-1.443, 1.428, 13.324], [-4.33, 1.428, 13.324], [-7.216, 1.428, 13.324], [-8.659, 0.0, 11.24], [-11.546, 0.0, 11.24], [-2.886, 2.857, 11.24], [-5.773, 2.857, 11.24], [-8.659, 2.857, 11.24], [-11.546, 2.857, 11.24], [-2.886, 0.0, 11.24], [-5.773, 0.0, 11.24], [-7.216, -1.428, 9.158], [-10.102, -1.428, 9.158], [-1.443, 1.428, 9.158], [-4.33, 1.428, 9.158], [-7.216, 1.428, 9.158], [-10.102, 1.428, 9.158], [-1.443, 4.285, 9.158], [-4.33, 4.285, 9.158], [-5.773, 2.857, 7.097], [-8.659, 2.857, 7.097], [0.0, 0.0, 7.097], [-2.886, 0.0, 7.097], [-5.773, 0.0, 7.097], [-8.659, 0.0, 7.097], [0.0, 2.857, 7.097], [-2.886, 2.857, 7.097]]}}, {"contact_thickness": "6 planes", "contact_strains": [-0.0044, -0.0146], "area_A2": 65.97, "weight": 0.5, "values": {"electron_barrier_eV": 0.888, "hole_barrier_eV": 0.861, "work_function_of_slab_underside_eV": 5.208, "vacuum_level_change_on_adding_sheet_eV": -0.825, "rigid_work_of_separation_J_per_m2": 0.707, "spacing_between_outer_planes_A": 2.806}, "largest_force_eV_per_A": 0.025, "structure_from_learned_potential": {"cell_A": [[0.0, 5.714, 0.0], [-11.546, -2.857, 0.0], [0.0, 0.0, 30.665]], "symbols": ["W", "Se", "Se", "W", "Se", "Se", "W", "Se", "Se", "W", "Se", "Se", "W", "Se", "Se", "W", "Se", "Se", "W", "Se", "Se", "Au", "Au", "Au", "Au", "Au", "Au", "Au", "Au", "Au", "Au", "Au", "Au", "Au", "Au", "Au", "Au", "Au", "Au", "Au", "Au", "Au", "Au", "Au", "Au", "Au", "Au", "Au", "Au", "Au", "Au", "Au", "Au", "Au", "Au", "Au", "Au", "Au", "Au", "Au", "Au", "Au", "Au", "Au", "Au", "Au", "Au", "Au", "Au"], "positions_A": [[-10.09, 1.052, 21.986], [-10.089, 2.955, 23.661], [-10.088, 2.951, 20.332], [-6.793, 1.052, 21.988], [-6.788, 2.955, 23.663], [-6.781, 2.951, 20.332], [-8.438, 3.907, 21.989], [-8.441, 5.813, 23.665], [-8.445, 5.809, 20.331], [-3.496, 1.051, 21.99], [-3.489, 2.956, 23.665], [-3.481, 2.952, 20.332], [-5.139, 3.908, 21.99], [-5.144, 5.813, 23.664], [-5.152, 5.808, 20.332], [-0.195, 1.051, 21.989], [-0.192, 2.956, 23.665], [-0.188, 2.952, 20.332], [-1.841, 3.908, 21.987], [-1.844, 5.812, 23.663], [-1.851, 5.808, 20.332], [0.016, -0.003, 17.54], [-2.84, -0.007, 17.572], [-5.722, -0.007, 17.6], [-8.636, -0.003, 17.63], [-0.015, 2.854, 17.63], [-2.935, 2.85, 17.603], [-5.824, 2.85, 17.575], [-8.683, 2.854, 17.541], [-10.102, 1.428, 15.501], [-1.443, 4.285, 15.501], [-4.33, 4.285, 15.501], [-7.216, -1.428, 15.501], [-10.102, -1.428, 15.501], [-1.443, 1.428, 15.501], [-4.33, 1.428, 15.501], [-7.216, 1.428, 15.501], [-8.659, 0.0, 13.372], [-11.546, 0.0, 13.372], [-2.886, 2.857, 13.372], [-5.773, 2.857, 13.372], [-8.659, 2.857, 13.372], [-11.546, 2.857, 13.372], [-2.886, 0.0, 13.372], [-5.773, 0.0, 13.372], [-7.216, -1.428, 11.24], [-10.102, -1.428, 11.24], [-1.443, 1.428, 11.24], [-4.33, 1.428, 11.24], [-7.216, 1.428, 11.24], [-10.102, 1.428, 11.24], [-1.443, 4.285, 11.24], [-4.33, 4.285, 11.24], [-5.773, 2.857, 9.106], [-8.659, 2.857, 9.106], [0.0, 0.0, 9.106], [-2.886, 0.0, 9.106], [-5.773, 0.0, 9.106], [-8.659, 0.0, 9.106], [0.0, 2.857, 9.106], [-2.886, 2.857, 9.106], [-4.33, 1.428, 7.0], [-7.216, 1.428, 7.0], [-10.102, 1.428, 7.0], [-1.443, 4.285, 7.0], [-4.33, 4.285, 7.0], [-7.216, -1.428, 7.0], [-10.102, -1.428, 7.0], [-1.443, 1.428, 7.0]]}, "structure_after_dft": {"cell_A": [[0.0, 5.714, 0.0], [-11.546, -2.857, 0.0], [0.0, 0.0, 30.665]], "symbols": ["W", "Se", "Se", "W", "Se", "Se", "W", "Se", "Se", "W", "Se", "Se", "W", "Se", "Se", "W", "Se", "Se", "W", "Se", "Se", "Au", "Au", "Au", "Au", "Au", "Au", "Au", "Au", "Au", "Au", "Au", "Au", "Au", "Au", "Au", "Au", "Au", "Au", "Au", "Au", "Au", "Au", "Au", "Au", "Au", "Au", "Au", "Au", "Au", "Au", "Au", "Au", "Au", "Au", "Au", "Au", "Au", "Au", "Au", "Au", "Au", "Au", "Au", "Au", "Au", "Au", "Au", "Au"], "positions_A": [[-10.088, 1.072, 21.985], [-10.088, 2.974, 23.655], [-10.088, 2.971, 20.314], [-6.791, 1.071, 21.986], [-6.787, 2.974, 23.654], [-6.78, 2.972, 20.316], [-8.438, 3.922, 21.988], [-8.44, 5.83, 23.65], [-8.443, 5.828, 20.32], [-3.492, 1.068, 21.987], [-3.488, 2.973, 23.652], [-3.481, 2.971, 20.317], [-5.138, 3.924, 21.987], [-5.143, 5.83, 23.652], [-5.15, 5.828, 20.317], [-0.192, 1.065, 21.988], [-0.191, 2.973, 23.65], [-0.188, 2.971, 20.32], [-1.84, 3.928, 21.985], [-1.843, 5.83, 23.654], [-1.85, 5.828, 20.315], [0.012, -0.009, 17.486], [-2.852, -0.009, 17.505], [-5.734, -0.007, 17.518], [-8.641, -0.004, 17.534], [-0.015, 2.853, 17.535], [-2.924, 2.85, 17.519], [-5.81, 2.848, 17.506], [-8.675, 2.848, 17.487], [-10.102, 1.428, 15.438], [-1.443, 4.285, 15.438], [-4.33, 4.285, 15.438], [-7.216, -1.428, 15.438], [-10.102, -1.428, 15.438], [-1.443, 1.428, 15.438], [-4.33, 1.428, 15.438], [-7.216, 1.428, 15.438], [-8.659, 0.0, 13.349], [-11.546, 0.0, 13.349], [-2.886, 2.857, 13.349], [-5.773, 2.857, 13.349], [-8.659, 2.857, 13.349], [-11.546, 2.857, 13.349], [-2.886, 0.0, 13.349], [-5.773, 0.0, 13.349], [-7.216, -1.428, 11.259], [-10.102, -1.428, 11.259], [-1.443, 1.428, 11.259], [-4.33, 1.428, 11.259], [-7.216, 1.428, 11.259], [-10.102, 1.428, 11.259], [-1.443, 4.285, 11.259], [-4.33, 4.285, 11.259], [-5.773, 2.857, 9.174], [-8.659, 2.857, 9.174], [0.0, 0.0, 9.174], [-2.886, 0.0, 9.174], [-5.773, 0.0, 9.174], [-8.659, 0.0, 9.174], [0.0, 2.857, 9.174], [-2.886, 2.857, 9.174], [-4.33, 1.428, 7.106], [-7.216, 1.428, 7.106], [-10.102, 1.428, 7.106], [-1.443, 4.285, 7.106], [-4.33, 4.285, 7.106], [-7.216, -1.428, 7.106], [-10.102, -1.428, 7.106], [-1.443, 1.428, 7.106]]}}], "run_times": ["starting structure from the learned potential PET-MAD, 2 runs (61 to 69 atoms): 30 to 47 s each on 16 vCPUs (AMD EPYC).", "r²SCAN+rVV10 relaxation in our DFT code, 2 runs (61 to 69 atoms): 344 to 1,259 s each on 16 vCPUs (AMD EPYC, Intel Xeon).", "r²SCAN+rVV10 single point in our DFT code (61 atoms): 334 s on 16 vCPUs (AMD EPYC).", "r²SCAN+rVV10 single points on the whole and its two parts in our DFT code, 2 runs (61 to 69 atoms): 410 to 505 s each on 16 vCPUs (AMD EPYC, Intel Xeon).", "r²SCAN+rVV10 single point in our DFT code (69 atoms): 210 s on 60 vCPUs (AMD EPYC)."]}